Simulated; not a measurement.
{"formula": "Cr4MnAl", "space_group": "P4/mmm", "property": "Bader charges", "method": {"name": "r²SCAN, with Bader's analysis of the density", "program": "our DFT code", "known_error": "In our tests on over 100 crystals, our DFT code's and VASP's mean charges of an element differed by 0.01 e in the median, and by about 0.3 e at most, in perchlorates, where our DFT code's match a calculation with all the electrons."}, "notes": ["Sites are numbered by element in the order of the structure's list, and are given only where an element's atoms differ by 0.05 e or more.", "A Bader charge is not an oxidation state: in a salt it's usually smaller, and in an alloy it also counts how the atoms share the space.", "Our own script averages the atoms' charges, and gives any maximum of the density on a bond between two like atoms of a non-metal or metalloid to those atoms.", "Electrons between the atoms, as in an electride, count as an atom's unless the density has a maximum there.", "The remaining notes are on the crystal's structure and ground state.", "r²SCAN puts the magnetic metals Cr, Fe and Co too low in energy beside many of their compounds, so one that has been made can seem unstable, most of all where that element is among its competing phases.", "r²SCAN can give a metal moments that are too large, or that the real one lacks, and can choose the wrong order.", "r²SCAN's large moments on Cr made several metals' volumes over 5% too large in our tests."], "structure": {"cell": {"a": 2.997, "c": 9.068}, "sites": [["Cr", "2g", 0, 0, 0.3259], ["Cr", "2h", 0.5, 0.5, 0.1703], ["Mn", "1a", 0, 0, 0], ["Al", "1d", 0.5, 0.5, 0.5]], "relaxed_in": "r²SCAN", "starting_structure": "a calculated one from the Alexandria database"}, "values": {"mean_charges_e": {"Cr": -0.07, "Mn": -0.06, "Al": 0.33}, "charges_of_unlike_sites_e": {"Cr1": -0.18, "Cr2": 0.04}, "mean_basin_volumes_Å3": {"Cr": 13.8, "Mn": 13.8, "Al": 12.6}}, "ground_state": {"method": "r²SCAN", "program": "our DFT code", "energy_above_hull_meV_per_atom": 64, "magnetic_order": "ferrimagnetic"}, "run_times": {"this_property": ["Our DFT code, r²SCAN single point with Bader charges (6 atoms, 1,152 k-points, spin-polarised): 58 s on 4 vCPUs (AMD EPYC)."]}}